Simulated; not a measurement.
{"step": "Co(iPr-dad)2* → Co(iPr-dad)* + iPr-dad*", "covered_by": "Si*, 24 in the cell, or 15.4 a nm²", "abbreviations": {"iPr-dad": "1,4-diisopropyl-1,4-diazabutadiene, C8H16N2"}, "face": "CoSi(100)", "about": "Part of a network of reactions for the thermal atomic layer deposition of CoSi on itself. The slab was cut from the crystal at rev-vdW-DF2's lattice (a = 4.419 Å), and is 7.5 Å thick, with its lowest 50% of atoms held and Co and Si outermost. In rev-vdW-DF2 it had the lowest surface energy, by only 1 to 3%, of 29 endings of 6 low-index faces that aren't polar, each in its smallest cell, at chemical potentials midway between those of the film's equilibria with its two neighbouring solids. In rev-vdW-DF2's tests of this slab with Cl, CO and an adatom, a finer k-mesh than the energies' moved an energy of adsorption by up to 0.008 eV (0.5%), a wider cell (where the site was the same) by 0.005 eV (0.3%), and more held layers by 0.01 eV (0.7%), where the percentages are of those energies' mean size. The clean slab has no moment in rev-vdW-DF2, but r²SCAN+rVV10 has a magnetic state that is 20 meV an atom lower, which isn't used.", "method": "Plane-wave PAW DFT in our DFT code. rev-vdW-DF2 made the structures and vibrations, from starts that learned potentials proposed, and r²SCAN+rVV10, optB88-vdW and RPBE are single points on those structures. optB88-vdW is close kin to rev-vdW-DF2, so their agreement shows little. RPBE has no dispersion, so it binds large fragments too weakly, to the slab and to each other. A star marks what is adsorbed. Energies are electronic, with no zero-point energy unless they say so. PET-MAD ran with D3 dispersion. The slab is Co64Si64, with its lowest 64 atoms held, in a cell of 1.56 nm² by 27.5 Å, with a dipole correction. Its k-mesh is 2×2 shifted for structures and 2×2 shifted for energies, which are extrapolated from a Gaussian smearing of 0.2 eV. Each energy had a search for lower electronic states. rev-vdW-DF2's also tested for a magnet, and the other methods have spin only where it found one. In a bond or a structure the slab's atoms are marked (s) and the layer's (l), and z is from the slab's highest atom under the layer alone. Atoms count as bonded within 1.22 times the sum of their covalent radii plus 0.1 Å, and hollows of different stacking aren't told apart. Wavenumbers are with the slab held still, so by the reduced mass the stretch of a bond to one of its atoms is too low, by up to about half where that atom is much the lighter. The layer is held still too, so the stretch of a heavy atom's bond to one of its light atoms can be several times too low. The layer serves as the surface. Its atoms stay near their places in the lowest arrangement found in which all touch the slab, and none of the slab's moves by over about 1.8 Å. Each energy is taken against that layer alone. Whatever the equation names is added to the whole layer. Whether such a layer would form, or last at a process's temperature, isn't tested here. Each reactant and product is at its lowest found, in a cell of its own with the whole layer.", "the_layer_alone_in_rev-vdW-DF2": {"copies_by_their_bonds": {"Si to 1 Co and 1 Si": 12, "Si to 1 Co and 2 Si": 6, "Si to 1 Co": 4, "Si to 2 Co and 2 Si": 2}, "contacts_of_bonding_length_between_copies": {"Si–Si": 36}}, "search": "The learned potential PET-MAD began 32 scans, and refined the lowest. Another search began from a low pose of Co(iPr-dad)2* that DFT had relaxed. DFT tried only the lowest few paths, and a lower one may exist. Moves between sites are taken to be faster than the step.", "known_errors": ["Against 15 barriers of small molecules on Ru, Rh, Ir and NiAl, derived from measurements (three are those of functionals that match molecular beams, one of them RPBE), the mean absolute error was 0.41 eV (46% of the mean size) in rev-vdW-DF2, 0.50 (55%) in r²SCAN+rVV10, 0.35 (39%) in optB88-vdW and 0.16 (18%) in RPBE. On average rev-vdW-DF2 put the 7 from the gas 0.56 eV (77%) too low, the 5 splittings on the surface 0.29 eV (31%) too low and the 3 recombinations 0.28 eV (22%) too high. In rev-vdW-DF2, 29 differences between them of over 0.2 eV (0.87 on average) were 58% off, and 86% had the right sign. So rev-vdW-DF2 missed our pass mark (0.2 eV and 25%, with differences under 50% off and 85% right in sign). RPBE met it. Trends between faces are barely tested. No measured case had a halogen, a precursor or a large ligand, or was on Mo or a silicide.", "In all 26 whole reactions that were checked against tabulated enthalpies (of metal halides, carbonyls and RuO₄), all four methods put the way from the gaseous precursor to the film too far uphill, by a mean 1.6 to 1.9 eV a molecule (47% to 57% of the mean size). Their spread doesn't show this error, and how it's shared among the steps is unknown.", "That check is of clean faces. Among spectators only two values were checked, water's binding among O on Ru and CO's barrier to burning among O on Rh (with 0.44 of a layer, against the measured 0.5), and the mean absolute error was 0.18 eV (20% of the mean size) in rev-vdW-DF2, 0.33 (37%) in r²SCAN+rVV10, 0.18 (21%) in optB88-vdW and 0.27 (30%) in RPBE. These are too few for a pass.", "A lower arrangement may exist. A fragment that is no step's reactant has seldom had such a start.", "Of 161 random states and tops on covered faces, a search twice as long from another seed found one lower by over 0.1 eV for 29 (18%), by 1.12 eV at most, and only a higher one for 25. It found one for 1 of the 2 that had none.", "In 14 random cases with no spin in the narrower cells, VASP's r²SCAN+rVV10 gave the saddles' heights over their two ends within 0.008 eV of this program's on average (1.0% of their mean size), and 0.04 eV at worst."], "outcome": "On the lowest proposed path DFT couldn't converge this step's saddle, so the barrier is only an estimate, which may be too high or too low. The top is no stationary point: DFT relaxed it with its reacting coordinates held where PET-MAD's path was highest, and with springs on any other bond within the adsorbate that was about to part. ", "top_above_the_reactants_eV": {"clean": {"optB88-vdW": -0.3, "RPBE": 0.07}}, "top_above_the_free_molecule_eV": {"clean": {"rev-vdW-DF2": -2.51, "r²SCAN+rVV10": -2.46, "optB88-vdW": -2.59, "RPBE": 0.83}}, "top_above_the_products_eV": {"clean": {"rev-vdW-DF2": 2.18, "r²SCAN+rVV10": 2.23, "optB88-vdW": 1.93, "RPBE": 2.16}}, "reaction_energy_eV": {"covered": {"rev-vdW-DF2": -3.01, "r²SCAN+rVV10": -3.27, "optB88-vdW": -2.32, "RPBE": -2.6, "range": "0.95 eV, 34% of their mean size (0.95 eV without RPBE)", "signs": "agree"}, "clean": {"rev-vdW-DF2": -2.52, "r²SCAN+rVV10": -2.57, "optB88-vdW": -2.24, "RPBE": -2.08}}, "in_rev-vdW-DF2": {"apart": {"Co(iPr-dad)2*": "Co to 1 Si", "Co(iPr-dad)*": "Co to 1 Co and 6 Si; N to 1 Si (×2); C to 1 Si", "iPr-dad*": "N to 1 Si (×2); C to 1 Si (×2)"}, "at_the_top": {"bonds_to_the_slab_Å": {"Co1–Si(l)": [2.23, 2.29], "N38–Si(l)": [1.8], "C41–Si(l)": [1.96], "N43–Si(l)": [1.81]}, "own_bonds_Å": {"C2–C6": 1.53, "C6–C8": 1.53, "Co1–N12": 1.91, "C6–N12": 1.47, "N12–C13": 1.33, "C13–C15": 1.41, "Co1–N17": 1.94, "C15–N17": 1.33, "N17–C18": 1.47, "C18–C20": 1.53, "C18–C24": 1.53, "C28–C32": 1.53, "C32–C34": 1.53, "C32–N38": 1.49, "N38–C39": 1.4, "C39–C41": 1.5, "C41–N43": 1.47, "N43–C44": 1.49, "C44–C46": 1.53, "C44–C50": 1.52}, "bader_charge_e": -1.95, "bader_charges_e": {"Co1": 0.4, "C2": 0.02, "C6": 0.34, "C8": 0.01, "N12": -1.04, "C13": 0.47, "C15": 0.49, "N17": -1.07, "C18": 0.34, "C20": 0.02, "C24": 0.02, "C28": 0.02, "C32": 0.34, "C34": -0.0, "N38": -1.4, "C39": 0.29, "C41": -0.24, "N43": -1.33, "C44": 0.33, "C46": 0.02, "C50": 0.01}, "work_function_eV": {"the_layer_alone": 4.55, "with_it": 3.44}, "moment_of_the_cell_μB": 0.57}}, "notes": ["Co(iPr-dad)2* is bound differently on the clean face (H to 1 Co; N to 1 Si; C to 1 Co), so the two faces' values are of unlike states.", "Where a top lies below the reactants or the products, the barrier is only the rise to the higher of those."], "doubts": ["Some of these results are doubtful; see the notes after them."], "notes_on_the_results": {"doubts": ["Co(iPr-dad)2* moves an atom of the slab or the layer by 1.27 Å, so it doesn't simply lie on the face as that was cut.", "In rev-vdW-DF2 3 of 4 starts of Co(iPr-dad)2* didn't stay as they were. The lowest of those moved an atom of the surface by 1.6 Å, 0.09 eV above the given state.", "Co(iPr-dad)2* on the clean face has a moment, but r²SCAN+rVV10 would make the whole slab a magnet. So that method ran without spin, and its energy includes rev-vdW-DF2's change with spin, of -0.00 eV.", "Co(iPr-dad)* moves distant atoms of the slab or the layer by up to 1.03 Å, so its energy may include a change of the face itself.", "Co(iPr-dad)* on the clean face has a moment, but r²SCAN+rVV10 would make the whole slab a magnet. So that method ran without spin, and its energy includes rev-vdW-DF2's change with spin, of -0.02 eV.", "iPr-dad* moves an atom of the slab or the layer by 0.92 Å, so it doesn't simply lie on the face as that was cut.", "In rev-vdW-DF2 1 of 4 starts of iPr-dad* didn't stay as they were. The lowest of those moved an atom of the surface by 1.8 Å, 0.32 eV below the given state, which may be short-lived.", "iPr-dad* on the clean face has a moment, but r²SCAN+rVV10 would make the whole slab a magnet. So that method ran without spin, and its energy includes rev-vdW-DF2's change with spin, of -0.00 eV.", "The top moves an atom of the slab or the layer by 1.13 Å, so it doesn't simply lie on the face as that was cut.", "The top has a moment, but r²SCAN+rVV10 would make the whole slab a magnet. So that method ran without spin, and its energy includes rev-vdW-DF2's change with spin, of -0.02 eV.", "The layer itself may not last. In rev-vdW-DF2 a structure of it in which a copy rose out of contact with the slab lay 0.13 eV lower, and was set aside.", "The clean face's top has a moment, but r²SCAN+rVV10 would make the whole slab a magnet. So that method ran without spin, and its energy includes rev-vdW-DF2's change with spin, of -0.00 eV."]}, "run_times": ["a search for a fragment's layers with the learned potential PET-MAD (160 atoms): 7,965 s on 16 vCPUs (AMD EPYC).", "anneals by molecular dynamics, and relaxations with a learned potential, and not DFT (152 atoms): 107 s on one shared H100.", "relaxations with a learned potential, and not DFT (152 atoms): 2 s on one shared H100.", "rev-vdW-DF2 relaxation of a slab in our DFT code, 5 runs (152 atoms): 181 to 458 s each on 16 vCPUs (AMD EPYC, Intel Xeon).", "rev-vdW-DF2 single point on a slab in our DFT code, with a search for lower electronic states, 5 runs (152 to 205 atoms): 63 to 4,676 s each on 16 vCPUs (AMD EPYC, Intel Xeon).", "a search for a fragment's poses with the learned potential PET-MAD (205 atoms): 5,356 s on 16 vCPUs (AMD EPYC).", "a search for a step's saddles with the learned potential PET-MAD, 2 runs (205 atoms): 8,408 to 8,990 s each on 16 vCPUs (Intel Xeon).", "rev-vdW-DF2 search for a saddle and its ends in our DFT code, with the learned potential PET-MAD choosing the steps (205 atoms): 32,839 s on 16 vCPUs (Intel Xeon).", "r²SCAN+rVV10 single point on a slab in our DFT code, with a search for lower electronic states, 2 runs (152 to 205 atoms): 882 to 1,380 s each on 16 vCPUs (Intel Xeon).", "optB88-vdW single point on a slab in our DFT code, with a search for lower electronic states, 2 runs (152 to 205 atoms): 55 to 1,537 s each on 16 vCPUs (AMD EPYC).", "RPBE single point on a slab in our DFT code, with a search for lower electronic states, 2 runs (152 to 205 atoms): 45 to 1,988 s each on 16 vCPUs (AMD EPYC, Intel Xeon).", "rev-vdW-DF2 force constants of an adsorbate by finite differences in our DFT code, 9 runs (205 atoms): 1,627 to 4,503 s each on 16 vCPUs (AMD EPYC, Intel Xeon)."]}